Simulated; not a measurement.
{"formula": "NpBr4", "space_group": "P2/c", "property": "relaxed structure and formation energy", "method": {"name": "r²SCAN+rVV10", "program": "dft", "known_error": "On compounds of Pa to Cm in our tests, with or without rVV10, it missed over 50 measured formation enthalpies by 0.07 to 0.08 eV per atom and 147 volumes by 2.2% on average."}, "notes": ["A learned potential took the relaxation's first steps, and DFT finished it. No distortion of lower symmetry was looked for, except any that an order of spins or orbitals brings, so the crystal may be unstable against one.", "The hull is built from a list of measured and predicted phases of these elements, in the same method. Most of those were relaxed by a learned potential and then loosely by DFT, which in a few left the potential's cell as it was.", "In our tests the cohesive energies of Th to Cm missed by up to 1 eV per atom.", "A label such as Br1 counts that element's sites, in the structure's order.", "A partly filled 5f shell has several states in r²SCAN, and a calculation can end in one that is up to 0.1 eV per atom above the lowest, with another gap and another ranking of the magnetic orders.", "The moments on neptunium are the spins alone, without the orbital moment, which opposes the spin and is usually as large or larger. The real moments on neptunium, and their order, may be quite different, or they may vanish.", "Neptunium has no stable isotope, so this crystal is radioactive.", "r²SCAN+rVV10 can choose the wrong magnetic order, or give one to a crystal that really has none."], "caution": "Some of these results are doubtful; see the notes after them.", "values": {"formation_energy_eV_per_atom": -1.584, "energy_above_hull_meV_per_atom": 15, "cohesive_energy_eV_per_atom": 3.75, "band_gap_eV": 1.04, "gap_is_direct": false, "least_direct_gap_eV": 1.11, "density_g_per_cm3": 5.27, "volume_Å3_per_atom": 35.07, "magnetic_order": "ferromagnetic", "kind_of_order_is_decided_in_this_method": false, "net_moment_μB_per_formula_unit": 3.0, "dimensions_of_bonding": 1, "is_polar": false, "nearest_neighbours_Å": {"Np–Br": 2.64}, "neighbours": {"Np": "6 Br (2 at 2.64, 2 at 2.84 and 2 at 2.87 Å) [NpBr₆ octahedron, angles 83 to 97°]", "Br1": "2 Np at 2.84 and 2.87 Å (97° apart)", "Br2": "1 Np at 2.64 Å"}, "lowest_mixture_of_other_formulas": [{"formula": "NpBr3", "space_group": "P6_3/m", "share_of_atoms": 0.8, "formation_energy_eV_per_atom": -1.952, "structure_is_from": "the Materials Project"}, {"formula": "Br2", "share_of_atoms": 0.2}], "energy_above_that_mixture_meV_per_atom": -22}, "measured": ["Measured on NpBr4 (C2/m): formation enthalpy -183 kcal/mol (298 K).", "Measured on NpBr4 (C2/m): formation enthalpy -771.4 kJ/mol (298.15 K, value selected in the NEA critical review)."], "structure": {"cell": {"a": 6.871, "b": 7.779, "c": 7.048, "beta": 111.43}, "sites": [["Np", "2e", 0, 0.1548, 0.25], ["Br", "4g", 0.2425, 0.1171, 0.0017], ["Br", "4g", 0.2602, 0.3802, 0.4923]], "relaxed_in": "r²SCAN+rVV10", "before_relaxation": {"source": "a calculated one from the Open Quantum Materials Database", "space_group": "P2/c", "cell": {"a": 7.502, "b": 8.305, "c": 7.282, "beta": 111.9}, "sites": [["Np", "2e", 0, 0.1388, 0.25], ["Br", "4g", 0.2191, 0.1111, 0.0077], ["Br", "4g", 0.2456, 0.3551, 0.4696]]}}, "notes_on_the_results": {"notes": ["Through its 6 Br, Np shares edges with 2 Np.", "The strongest bonds, judged by their lengths, form chains, and the shortest contact between those is Br–Br at 3.75 Å.", "The formation energy is relative to α-Np and solid Br₂.", "The crystal lies 15 meV per atom above another structure of this formula, one built by analogy with a form of ThBr₄, in space group I4_1/a. That structure has a formation energy of −1.599 eV per atom and 29.6 Å³ per atom, and is listed with 10 atoms in its primitive cell. On its own mesh of k-points, that structure's gap is 0.8 eV in r²SCAN+rVV10 (a full calculation may find another magnetic order, and a gap that differs by about 1 eV).", "The magnetic order is undecided, since the lowest states are too close to rank with confidence.", "The gap depends on the order: in r²SCAN+rVV10 and on the same k-points, another state, with opposed spins and no net moment, has a gap that is 0.13 eV wider.", "The magnetic order is in doubt, since the runs that ranked the orders may have filled the orbitals differently.", "The band gap is indirect, from the zone-boundary point k = (0.5, 0.5, 0) to the zone-boundary point k = (0.5, 0, 0). Both edges of the gap belong to the majority spin. The least direct gap within one spin lies at the zone-boundary point k = (0.5, 0.5, 0). r²SCAN puts the filled 5f levels of neptunium too high and the empty ones too low, so the real gap may be much wider than r²SCAN's, as it was by 1.5 to 2 eV in our tests of three dioxides. Here k is in the reciprocal axes of the conventional cell.", "Its bands and formation energy have no values with spin–orbit coupling, since the further runs for that didn't find the crystal's gap again, even without the coupling. In r²SCAN+rVV10 their gaps are 0.84 eV with it and 0.97 eV without it, on their own k-mesh."]}, "run_times": {"relaxation_and_ground_state": ["The learned potential PET-OMat, first guess at the structure, which DFT may not use (10 atoms): 10 s on 4 vCPUs (AMD EPYC).", "r²SCAN+rVV10 single point, 8 runs: from 42 s (10 atoms, 16 k-points, light settings) to 5.8 min (20 atoms, 8 k-points, spin-polarised, light settings) on 4 vCPUs (Intel Xeon), summing to 30 min.", "r²SCAN+rVV10 single point, 14 runs (spin-polarised): from 34 s (10 atoms, 48 k-points, light settings) to 7.3 min (20 atoms, 60 k-points) on 16 vCPUs (Intel Xeon), summing to 32 min.", "r²SCAN+rVV10 relaxation, 6 runs (spin-polarised): from 99 s to 5.4 min (both of those: 20 atoms, 16 k-points, 2 steps) on 16 vCPUs, summing to 22 min.", "r²SCAN+rVV10 relaxation (20 atoms, 60 k-points, spin-polarised, 2 steps): 5.5 min on 32 vCPUs (Intel Xeon).", "r²SCAN+rVV10 relaxation, with its SCF unconverged (10 atoms, 36 k-points, spin-polarised): 2.4 min on 16 vCPUs (Intel Xeon).", "r²SCAN+rVV10 single point with band energies, 3 runs (10 atoms, 120 k-points, spin-polarised): from 2.1 min (bands at 26 k-points) to 3.0 min (bands at 78 k-points) on 16 vCPUs (Intel Xeon), summing to 7.4 min.", "r²SCAN+rVV10 single point with band energies (10 atoms, 16 k-points, bands at 15 k-points, spin-polarised): 7.0 min on 4 vCPUs (Intel Xeon).", "r²SCAN+rVV10+SOC single point with band energies, 2 runs (10 atoms, 16 k-points): 3.1 min (bands at 15 k-points) and 15 min (with a search for the band edges over many further k-points) on 16 vCPUs (Intel Xeon).", "Together these used 27 vCPU-hours."]}}